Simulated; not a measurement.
{"formula": "VMoSe4", "space_group": "P-6m2", "property": "band gap", "method": {"name": "HSE06, without phonons or spin–orbit coupling", "program": "dft", "known_error": "In our tests on 44 magnetic insulators of 3d metals, HSE06 missed the measured gap, mostly an edge of absorption, by 0.7 eV on average, and was usually too wide."}, "notes": ["The least direct gap is taken within one spin.", "HSE06 can open a false gap in a magnetic chalcogenide, pnictide or intermetallic compound of V, Cr, Fe, Co or Ni that is really a metal, or make a real gap far too wide: in one of our tests three times the measured one.", "The remaining notes are on the crystal's structure and ground state.", "r²SCAN+rVV10 can choose the wrong magnetic order, or give one to a crystal that really has none."], "caution": "The crystal's structure or ground state is in some doubt; see the notes after the results.", "structure": {"cell": {"a": 3.318, "c": 12.968}, "sites": [["V", "1a", 0, 0, 0], ["Mo", "1d", "1/3", "2/3", 0.5], ["Se", "2g", 0, 0, 0.3725], ["Se", "2h", "1/3", "2/3", 0.1223]], "relaxed_in": "r²SCAN+rVV10", "starting_structure": "a calculated one from the Open Quantum Materials Database"}, "values": {"band_gap_eV": 0.3, "gap_type": "indirect", "valence_top_at": "A", "conduction_bottom_at": "K", "least_direct_gap_eV": 0.53, "least_direct_gap_at": "K"}, "ground_state": {"method": "r²SCAN+rVV10", "program": "dft", "energy_above_hull_meV_per_atom": 3, "band_gap_eV": 0.1, "magnetic_order": "ferromagnetic", "kind_of_order_is_decided_in_this_method": false}, "notes_on_the_results": {"notes": ["Both edges belong to the majority spin.", "The remaining notes are on the crystal's structure and ground state.", "The magnetic order is undecided, since the lowest states are too close to rank with confidence.", "Calculated moments can open a gap as narrow as this crystal's in one that is really a metal, as r²SCAN's do in TaSe₂, though a real gap may also be wider."]}, "run_times": {"this_property": ["HSE06 single point with band energies, 3 runs (6 atoms, 98 k-points, spin-polarised): from 33 s to 55 s (both of those: bands at 4 k-points) on 16 vCPUs (AMD EPYC), summing to 2.3 min.", "PBEsol+U single point (6 atoms, 50 k-points, spin-polarised): 39 s on 4 vCPUs (AMD EPYC).", "PBEsol+U search for the lowest filling of the orbitals (6 atoms, 50 k-points, spin-polarised, light settings): 4.6 min on 4 vCPUs (AMD EPYC).", "PBEsol+U single point (6 atoms, 50 k-points, spin-polarised): 12 s on 4 vCPUs (AMD EPYC).", "Together these used 58 vCPU-minutes."]}}